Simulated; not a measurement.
{"formula": "Tl3Bi2Cl6F3", "space_group": "P321", "property": "Bader charges", "method": {"name": "r²SCAN+rVV10, with Bader's analysis of the density", "program": "our DFT code", "known_error": "In our tests on over 100 crystals, our DFT code's and VASP's mean charges of an element differed by 0.01 e in the median, and by about 0.3 e at most, in perchlorates, where our DFT code's match a calculation with all the electrons."}, "notes": ["A Bader charge is not an oxidation state: in a salt it's usually smaller, and in an alloy it also counts how the atoms share the space.", "Our own script averages the atoms' charges, and gives any maximum of the density on a bond between two like atoms of a non-metal or metalloid to those atoms.", "The values leave out spin–orbit coupling.", "The remaining notes are on the crystal's structure and ground state.", "Without spin–orbit coupling, the gap in r²SCAN+rVV10 of a compound of Pb, Bi or Po can be far wider than the real one, as it is in PbTe and Bi₂Te₃.", "With spin–orbit coupling a gap in r²SCAN+rVV10 is usually too narrow, so it needn't be nearer the real one than the gap without."], "structure": {"cell": {"a": 7.098, "c": 8.382}, "sites": [["Tl", "1a", 0, 0, 0], ["Tl", "2d", "1/3", "2/3", 0.3906], ["Bi", "2d", "1/3", "2/3", 0.8806], ["Cl", "6g", 0.1177, 0.7828, 0.6887], ["F", "3e", 0.4188, 0, 0]], "relaxed_in": "r²SCAN+rVV10", "starting_structure": "a calculated one, made by putting other elements into a structure from the Materials Project or the Crystallography Open Database and relaxing it with the learned potential PET-OMat"}, "values": {"mean_charges_e": {"Tl": 0.79, "Bi": 1.94, "Cl": -0.64, "F": -0.8}, "mean_basin_volumes_Å3": {"Tl": 31.7, "Bi": 19.7, "Cl": 29.9, "F": 17.1}}, "ground_state": {"method": "r²SCAN+rVV10", "program": "our DFT code", "energy_above_hull_meV_per_atom": 80, "magnetic_order": "none"}, "run_times": {"this_property": ["Our DFT code, r²SCAN+rVV10 single point with Bader charges (14 atoms, 135 k-points): 32 s on 4 vCPUs (Intel Xeon)."]}}